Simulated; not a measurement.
{"formula": "CaAu11Si", "space_group": "C2/m", "property": "Mössbauer parameters", "of": {"nucleus": "197Au"}, "method": {"name": "r²SCAN", "program": "dft", "known_error": "Those of linear gold(I) were 11 to 38% too small, and those of square-planar gold(III) up to 1.9 mm/s off, most of all where the measured one is near zero."}, "notes": ["Spin–orbit coupling is left out, which can move the gradients at and beside Au. In our tests it moved some heavy elements' by next to nothing, and Bi's in Bi₂Se₃ by over half.", "Where the asymmetry is near 1, the signs and Vzz's axis say little."], "structure": {"cell": {"a": 5.481, "b": 13.649, "c": 6.799, "beta": 106.7}, "sites": [["Ca", "2a", 0, 0, 0], ["Au", "2c", 0, 0, 0.5], ["Au", "4e", 0.25, 0.25, 0], ["Au", "8j", 0.0638, 0.3959, 0.2232], ["Au", "8j", 0.1346, 0.176, 0.3506], ["Si", "2d", 0, 0.5, 0.5]], "relaxed_in": "r²SCAN", "starting_structure": "a calculated one from the Alexandria database"}, "values": {"sites": {"Au1": {"isomer_shift_mm_per_s": null, "quadrupole_splitting_mm_per_s": -1.86, "Vzz_1e21_V_per_m2": -16.0, "asymmetry": 0.78, "Vzz_axis": "along b"}, "Au2": {"isomer_shift_mm_per_s": null, "quadrupole_splitting_mm_per_s": 1.78, "Vzz_1e21_V_per_m2": 14.9, "asymmetry": 0.91, "Vzz_axis": "at 69° to its shortest bond (to Au)"}, "Au3": {"isomer_shift_mm_per_s": null, "quadrupole_splitting_mm_per_s": -1.41, "Vzz_1e21_V_per_m2": -13.2, "asymmetry": 0.23, "Vzz_axis": "at 30° to its shortest bond (to Si)"}, "Au4": {"isomer_shift_mm_per_s": null, "quadrupole_splitting_mm_per_s": -1.51, "Vzz_1e21_V_per_m2": -13.3, "asymmetry": 0.68, "Vzz_axis": "towards a neighbouring Au"}}}, "ground_state": {"method": "r²SCAN", "program": "dft", "energy_above_hull_meV_per_atom": 40, "magnetic_order": "none"}, "notes_on_the_results": {"notes": ["The parameters are for atoms at rest. Velocities are for the γ ray of 77.3 keV. The splitting has the sign of eQVzz, for the ground level's tabulated quadrupole moment Q of +547 mb (Stone, IAEA, INDC(NDS)-0833, 2021). A site's number counts its element's sites in the structure's order.", "At Au1 the isomer shift comes out as +0.67 mm/s.", "At Au2 the isomer shift comes out as +0.25 mm/s.", "At Au3 the isomer shift comes out as +1.07 mm/s.", "At Au4 the isomer shift comes out as +0.15 mm/s.", "By Löwdin's projections in the DFT code, Au1's d orbitals hold 9.70 electrons, and dxy + dx²−y² − (dxz + dyz)/2 − dz² is −0.01, with z along the axis of Vzz; Au2's d orbitals hold 9.73 electrons, and dxy + dx²−y² − (dxz + dyz)/2 − dz² is −0.02, with z along the axis of Vzz; Au4's d orbitals hold 9.78 electrons, and dxy + dx²−y² − (dxz + dyz)/2 − dz² is +0.02, with z along the axis of Vzz. These counts move charge from anions to cations, so they compare only between sites with like neighbours, and to about 0.03 electron. A positive imbalance makes Vzz more positive, but uneven p orbitals, which aren't counted, often outweigh it.", "The isomer shift is against a source in Pt, from the density at the nucleus by a straight line that is fitted to the measured shifts of 12 sites. It misses those by nearly a fifth of their range, so the shift isn't given as a value."]}, "run_times": {"this_property": ["r²SCAN single point with electric field gradients (13 atoms, 864 k-points): 44 s on 16 vCPUs (Intel Xeon).", "r²SCAN single point with electric field gradients on a coarser k-mesh as a check (13 atoms, 420 k-points): 2.4 min on 4 vCPUs (Intel Xeon).", "r²SCAN single point (13 atoms, 420 k-points): 34 s on 16 vCPUs (Intel Xeon).", "Together these used 30 vCPU-minutes."]}}